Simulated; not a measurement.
{"formula": "CrSbS3", "space_group": "P2_1/m", "property": "relaxed structure and formation energy", "method": {"name": "r²SCAN+rVV10", "program": "dft", "known_error": "On layered crystals in our tests, it missed measured formation enthalpies by 0.08 eV per atom and volumes by 1.9% on average. Its competing phases and elements may have used any of our builds. Put on one zero, their energies agreed within 0.13 meV per atom in nine of ten, but about one magnetic run in fifty ended in another state."}, "notes": ["A learned potential took the relaxation's first steps, and DFT finished it. No distortion of lower symmetry was looked for, except any that an order of spins or orbitals brings, so the crystal may be unstable against one.", "The values with spin–orbit coupling rest on a further run, with no atom moved and the spins started along c. All the others leave it out.", "The hull is built from a list of measured and predicted phases of these elements, in the same method. Most of those were relaxed by a learned potential and then loosely by DFT, which in a few left the potential's cell as it was.", "In our tests the cohesive energies of 22 transition metals missed by 0.4 eV per atom on average, and a compound carries its elements' errors in proportion.", "A label such as S1 counts that element's sites, in the structure's order.", "Without a U, the gap in r²SCAN+rVV10 of a compound with moments on an open d shell can be several times too narrow.", "r²SCAN+rVV10 can choose the wrong magnetic order, or give one to a crystal that really has none."], "caution": "Some of these results are doubtful; see the notes after them.", "structure": {"cell": {"a": 6.513, "b": 3.62, "c": 9.01, "beta": 90.33}, "sites": [["Cr", "2e", 0.0708, 0.25, 0.1685], ["Sb", "2e", 0.4192, 0.25, 0.8013], ["S", "2e", 0.0751, 0.25, 0.6796], ["S", "2e", 0.3872, 0.25, 0.3366], ["S", "2e", 0.8008, 0.25, 0.9858]], "relaxed_in": "r²SCAN+rVV10", "before_relaxation": {"source": "a calculated one from the Alexandria database", "space_group": "P2_1/m", "cell": {"a": 6.532, "b": 3.65, "c": 9.655, "beta": 90.63}, "sites": [["Cr", "2e", 0.0735, 0.25, 0.1583], ["Sb", "2e", 0.4167, 0.25, 0.8151], ["S", "2e", 0.0687, 0.25, 0.7011], ["S", "2e", 0.3893, 0.25, 0.3147], ["S", "2e", 0.8016, 0.25, 0.9867]]}}, "values": {"formation_energy_eV_per_atom": -0.629, "energy_above_hull_meV_per_atom": 83, "cohesive_energy_eV_per_atom": 3.78, "band_gap_eV": 0.4, "gap_is_direct": false, "least_direct_gap_eV": 0.69, "density_g_per_cm3": 4.22, "volume_Å3_per_atom": 21.24, "magnetic_order": "ferromagnetic", "kind_of_order_is_decided_in_this_method": false, "net_moment_μB_per_formula_unit": 3.0, "formation_energy_with_spin_orbit_eV_per_atom": -0.624, "band_gap_with_spin_orbit_eV": 0.39, "dimensions_of_bonding": 2, "is_polar": false, "nearest_neighbours_Å": {"Cr–S": 2.4, "Sb–S": 2.49}, "neighbours": {"Cr": "6 S at 2.40 to 2.55 Å [CrS₆ octahedron, angles 82 to 96°]", "Sb": "6 S (3 at 2.49 to 2.54 and 3 at 2.98 to 3.01 Å)", "S1": "2 Cr at 2.46 Å and 1 Sb at 2.49 Å", "S2": "2 Sb at 2.54 Å and 1 Cr at 2.55 Å", "S3": "3 Cr (1 at 2.40 and 2 at 2.43 Å) and 3 Sb (1 at 2.98 and 2 at 3.01 Å)"}, "shortest_distances_of_other_pairs_Å": {"Cr–Cr": 3.62, "Sb–Sb": 3.62, "Cr–Sb": 3.68}, "lowest_mixture_of_other_formulas": [{"formula": "Cr2S3", "space_group": "R-3", "share_of_atoms": 0.5, "formation_energy_eV_per_atom": -1.059, "structure_is_from": "the Materials Project"}, {"formula": "Sb2S3", "space_group": "Pnma", "share_of_atoms": 0.5, "formation_energy_eV_per_atom": -0.319, "structure_is_from": "the Materials Project"}], "energy_above_that_mixture_meV_per_atom": 60}, "measured": ["Measured on CrSbS3 (Pnma): band gap 0.9 eV (resistivity against temperature)."], "notes_on_the_results": {"notes": ["Through its 6 S, Cr shares edges with 4 Cr and 5 Sb, and corners with 3 Sb. Through its 6 S, Sb shares edges with 5 Cr and 4 Sb, and corners with 3 Cr.", "The strongest bonds, judged by their lengths, form layers, and the shortest contact between those is S–S at 3.71 Å.", "The formation energy is relative to antiferromagnetic bcc Cr, rhombohedral Sb and orthorhombic S₈.", "The crystal lies 83 meV per atom above another structure of this formula, one from the Materials Project in space group Pnma. That structure has a formation energy of −0.712 eV per atom and 20.4 Å³ per atom, and is listed with 20 atoms in its primitive cell. On its own mesh of k-points, that structure's gap is 1.1 eV in r²SCAN+rVV10 (a full calculation may find another magnetic order, and a gap that differs by about 1 eV). The Materials Project or the COD lists a sample in that space group.", "The magnetic order is undecided, since the lowest states are too close to rank with confidence.", "The gap depends on the order: in r²SCAN+rVV10 and on the same k-points, another state, with opposed spins and no net moment, has a gap that is 0.20 eV wider.", "The band gap is indirect, from a point near k = (0, 0.03, 0.5) to a point near k = (0, 0.3, 0.5). Both edges of the gap belong to the majority spin. The least direct gap within one spin lies at a point near k = (0.23, 0, −0.16). Here k is in the reciprocal axes of the conventional cell."]}, "run_times": {"relaxation_and_ground_state": ["The learned potential PET-OMat, first guess at the structure, which DFT may not use (10 atoms): 32 s on 4 vCPUs (AMD EPYC).", "r²SCAN+rVV10 single point, 2 runs (10 atoms): 7 s (96 k-points, light settings) and 13 s (40 k-points, spin-polarised) on 4 vCPUs (AMD EPYC).", "r²SCAN+rVV10 single point, 14 runs (spin-polarised): from 6 s (20 atoms, 48 k-points, light settings) to 17 s (40 atoms, 24 k-points, light settings) on 16 vCPUs (AMD EPYC), summing to 2.0 min.", "r²SCAN+rVV10 relaxation, 5 runs (spin-polarised): from 9 s (10 atoms, 168 k-points, 2 steps) to 20 s (10 atoms, 96 k-points, 9 steps) on 16 vCPUs (AMD EPYC), summing to 65 s.", "r²SCAN+rVV10 single point with band energies, 5 runs (10 atoms, spin-polarised): from 9 s (60 k-points, bands at 22 k-points) to 14 s (160 k-points, bands at 168 k-points) on 16 vCPUs (AMD EPYC), summing to 56 s.", "r²SCAN+rVV10+SOC single point with band energies (10 atoms, 60 k-points, bands at 22 k-points): 17 s on 16 vCPUs (AMD EPYC).", "Together these used 72 vCPU-minutes."]}}